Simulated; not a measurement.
{"property": "how strain changes a hop's barrier", "host": "fluorite-type CoSi2", "formula": "CoSi2", "defect": "Ga on a site of Co paired with a vacancy of Co", "symbol": "Ga_Co–v_Co", "method": "Plane-wave PAW DFT, in a supercell of 96 sites with 5×5×5 k-points, Methfessel–Paxton smearing of 0.2 eV and the defect's own symmetry, at 0 K and without vibrations, dispersion or spin–orbit coupling. The starts are the lowest form and the highest saddle of the lowest path for long-range travel that a search with elastic bands had found in r²SCAN, without strain and with an older build. That path keeps the vacancy within 5.2 Å of the guest. PBEsol relaxed the atoms to 0.005 eV/Å without strain, and to 0.01 at each strain of the series. The saddle, to twice those forces, came from a minimum-mode search on 2×2×2 k-points that tested its curvature and order once but not its ends, and was mostly followed by relaxations across that mode and our own Newton steps along it. r²SCAN and RPBE each moved the atoms again, without strain. Each method has its own lattice and elastic constants, and its cutoff's middle is 390 eV in PBEsol, 570 eV in r²SCAN and 390 eV in RPBE. Each relaxed cell was searched for lower electronic states of that symmetry. A strained one starts from the unstrained structure and magnetic order, so another form may come lower under strain. Dipoles come from the stress less the perfect supercell's, averaged over the defect's own symmetry.", "known_error": "This kind missed its check against measurements. The main methods missed five measured migration volumes, all small and four of them in metals, by 93% of their mean size on average, and one in its sign. PBEsol came within 15% on average of ten activation volumes of diffusion in Cu, Ag, Au and Al, but those are mostly the vacancy's formation. Five interstitials' anisotropies at rest in bcc metals came within 4% on average, though four were measured only as one range. No compound or saddle's anisotropy was checked. The k-mesh suits the barrier and the migration volume, in which its error mostly cancels, but is coarse for each state's own relaxation volume and dipole. ", "definitions": "Strain and stress are positive in tension. The conventional cell's a lies along x and its b in the plane of x and y, and tensors are listed as xx, yy, zz, yz, xz and xy. The elastic dipole is minus the formation energy's slope in the strain, with the atoms' chemical potentials fixed. The relaxation volume is that energy's slope in the pressure, where 1 Å³ is 6.24 meV/GPa. It's the crystal's change of volume at a fixed number of sites. An atom's listed neighbours are only its nearest, and may leave out bonds that are over about a tenth longer. So these volumes and the series leave out the new site that a vacancy's atom may take elsewhere, which its formation volume and enthalpy would include. The barrier is the saddle's energy over the lowest form's, which needn't lie beside it, and leaves out the defect's formation. The migration dipole is the saddle's less the mean over the lowest form's orientations, and a positive migration volume means that pressure raises the barrier. Under biaxial strain the crystal is a film on the named plane with a free face, and under uniaxial stress a bar along the named direction with free sides, both by linear elasticity. Slopes are for the printed orientation under each equivalent plane or direction. The series takes at each sign the one that lowers the energy most, as if the defect could turn, and does so for the form and the saddle separately, so it gives the easiest copy of this hop, which needn't be enough for long-range travel. The barrier's slopes hold only while a strain splits the lowest form's orientations by less than kT.", "notes": [], "host_crystal": {"space_group": "Fm-3m", "a_b_c_Å": {"PBEsol": [5.312, 5.312, 5.312], "r²SCAN": [5.315, 5.315, 5.315], "RPBE": [5.391, 5.391, 5.391]}, "volume_per_atom_Å3": {"PBEsol": 12.49, "r²SCAN": 12.51, "RPBE": 13.05}, "bulk_modulus_GPa": {"PBEsol": 194, "r²SCAN": 197, "RPBE": 171}, "elastic_constants_in_PBEsol_GPa": {"C11": 263, "C12": 160, "C44": 96}}, "lowest_form": {"structure_in_PBEsol": {"point_group_within_0.04_Å": "m", "in_words": "One Ga has 2 Co at 2.38 Å and 4 Si at 2.52 to 2.55 Å, and lies 0.35 Å from a site of Si, which in the perfect crystal has 4 neighbours at a mean 2.30 Å. One Si has 7 Si at 2.44 to 2.46 Å and 1 Ga at 2.52 Å, and lies on a site of Co, which in the perfect crystal has 8 neighbours at a mean 2.30 Å. A site of Co, which in the perfect crystal has 8 neighbours at a mean 2.30 Å, is empty, with 1 Ga at 1.96 Å and 7 Si at 2.17 to 2.37 Å from its middle.", "nearest_atoms_Å": ["Si -1.41 1.41 -0.40", "Ga 0.16 -0.16 0.80", "Si 0.04 -0.04 -1.74", "Si 2.54 -2.54 -1.70", "Si 2.55 -2.55 0.92", "Si -0.06 -2.61 -1.72", "Si 2.61 0.06 -1.72", "Si 2.66 0.09 0.96", "Si -0.09 -2.66 0.96", "Co -1.39 -1.27 2.23", "Co 1.27 1.39 2.23", "Si -2.80 -0.01 1.01", "Si 0.01 2.80 1.01", "Si 0.00 2.82 -1.81", "Si -2.82 2.82 -1.81", "Si -2.82 0.00 -1.81", "Si -2.83 2.83 1.01"]}, "Bader_charges_and_volumes_in_PBEsol": "Ga +0.29 e and 14.0 Å³; Si -0.55 e and 15.6 Å³; the perfect host's Co -1.17 e and 13.5 Å³; the perfect host's Si +0.58 e and 12.0 Å³", "elastic_dipole_eV": {"PBEsol": [7.2, 7.2, 4.8, -0.5, 0.5, -0.1], "r²SCAN": [7.7, 7.7, 5.5, -0.5, 0.5, 0.1], "RPBE": [7.0, 7.0, 4.7, -0.6, 0.6, -0.2]}, "relaxation_volume_Å3": {"PBEsol": 5.3, "r²SCAN": 5.6, "RPBE": 5.8}}, "saddle": {"structure_in_PBEsol": {"point_group_within_0.04_Å": "1", "in_words": "One Ga has 2 Co at 2.37 to 2.38 Å and 4 Si at 2.51 to 2.59 Å, and lies 0.31 Å from a site of Si, which in the perfect crystal has 4 neighbours at a mean 2.30 Å. One Co lies between the sites, with 4 Si at 2.11 to 2.16 Å. One Si has 7 Si at 2.42 to 2.51 Å and 1 Ga at 2.51 Å, and lies on a site of Co, which in the perfect crystal has 8 neighbours at a mean 2.30 Å. A site of Co, which in the perfect crystal has 8 neighbours at a mean 2.30 Å, is empty, with 1 Ga at 2.03 Å and 7 Si at 2.13 to 2.40 Å from its middle. A site of Co, which in the perfect crystal has 8 neighbours at a mean 2.30 Å, is empty, with 6 Si at 2.27 to 2.44 Å and 2 Si at 2.60 to 2.61 Å from its middle. The host's other largest moves are Si by 0.36 Å and Si by 0.32 Å.", "nearest_atoms_Å": ["Co -0.65 0.89 0.86", "Si 0.56 0.82 -1.96", "Ga 1.77 -0.70 -0.37", "Si -0.81 2.40 2.32", "Si -0.81 -0.74 -0.55", "Si -0.72 -0.79 2.18", "Si -0.91 2.33 -0.72", "Si 1.81 -3.11 2.05", "Si -3.44 -0.50 2.06", "Si -3.43 2.17 2.07", "Si -0.81 -3.19 2.04", "Si -0.81 -3.20 -0.57", "Si -3.50 -0.52 -0.60", "Si -3.51 2.18 -0.60", "Co 3.14 -1.83 -1.93", "Si 1.85 -3.22 -0.63", "Co 3.20 0.81 0.77", "Si 1.92 -0.50 2.13", "Si 1.95 2.18 -0.52", "Si 1.95 -0.58 -3.38"]}, "change_in_the_cell's_moment_μB": {"PBEsol": 0.0, "r²SCAN": 0.8, "RPBE": 0.0}, "guest's_moment_μB": {"PBEsol": 0.0, "r²SCAN": 0.0, "RPBE": 0.0}, "Bader_charges_and_volumes_in_PBEsol": "Ga +0.30 e and 13.7 Å³; Co -0.85 e and 14.2 Å³; Si -0.51 e and 15.3 Å³", "elastic_dipole_eV": {"PBEsol": [11.4, 15.9, 17.1, -0.1, -1.5, -1.6], "r²SCAN": [13.6, 17.8, 19.1, -0.1, -1.5, -1.6], "RPBE": [11.8, 14.9, 16.8, -0.3, -1.4, -1.5]}, "relaxation_volume_Å3": {"PBEsol": 12.2, "r²SCAN": 13.7, "RPBE": 13.6}}, "hop": {"largest_moves_between_its_ends": "Co by (-2.5, -0.1, 0.4) Å", "barrier_eV": {"PBEsol": 3.17, "r²SCAN": 3.3, "RPBE": 2.92}, "migration_dipole_eV": {"PBEsol": [5.0, 9.4, 10.7, -0.1, -1.5, -1.6], "r²SCAN": [6.7, 10.8, 12.1, -0.1, -1.5, -1.6], "RPBE": [5.6, 8.7, 10.6, -0.3, -1.4, -1.5]}, "migration_volume_Å3": {"PBEsol": 6.9, "r²SCAN": 8.0, "RPBE": 7.8}, "slopes_of_the_barrier": {"meV_per_%_of_biaxial_strain": {"(0 0 1)": {"PBEsol": -14, "r²SCAN": -29, "RPBE": -11}, "(0 1 0)": {"PBEsol": -42, "r²SCAN": -58, "RPBE": -53}, "(1 0 0)": {"PBEsol": -140, "r²SCAN": -149, "RPBE": -123}}, "meV_per_%_of_strain_under_uniaxial_stress": {"[1 0 0]": {"PBEsol": 26, "r²SCAN": 19, "RPBE": 18}, "[0 1 0]": {"PBEsol": -35, "r²SCAN": -37, "RPBE": -25}, "[0 0 1]": {"PBEsol": -52, "r²SCAN": -55, "RPBE": -51}}}, "classical_rates_with_an_assumed_prefactor_of_1e13_per_s": {"at_400_°C": {"log10_of_hops_per_s": {"PBEsol": -10.7, "r²SCAN": -11.7, "RPBE": -8.8}, "factor_at_1_GPa_of_pressure": {"PBEsol": 0.48, "r²SCAN": 0.42, "RPBE": 0.43}, "range_of_the_methods_in_decades": 2.9}}}, "agreement_of_the_methods": "Each of the defect's volumes and slopes has 3 methods. Of the 9 that aren't close to zero, they agree on every sign, and their range is a median 17% of the largest size.", "series_in_PBEsol": {"hydrostatic_pressure": {"volume_change_%": [-1.5, 0.0, 1.5], "pressure_GPa": [3.02, 0.0, -2.81], "lowest_form": {"mean_distance_from_Ga_to_its_2_nearest_Co_Å": [2.371, 2.384, 2.398], "mean_distance_from_an_empty_site_of_Co_to_its_neighbours_less_any_that_has_left_its_site_Å": [2.228, 2.248, 2.268]}, "saddle": {"mean_distance_from_Ga_to_its_2_nearest_Co_Å": [2.36, 2.374, 2.388], "mean_distance_from_an_empty_site_of_Co_to_its_neighbours_less_any_that_has_left_its_site_Å": [2.309, 2.328, 2.346]}, "barrier_eV": [3.295, 3.17, 3.043]}, "biaxial_strain_on_(0 0 1)_unless_another_is_named": {"strain_%": [-2.0, -1.0, 0.0, 1.0, 2.0], "stress_GPa": [-4.57, -2.27, 0.0, 2.28, 4.63], "volume_change_per_unit_strain": 0.78, "lowest_form": {"plane": ["(0 1 0)", "(0 1 0)", null, "(0 0 1)", "(0 0 1)"], "mean_distance_from_Ga_to_its_2_nearest_Co_Å": [2.37, 2.377, 2.384, 2.388, 2.393], "mean_distance_from_an_empty_site_of_Co_to_its_neighbours_less_any_that_has_left_its_site_Å": [2.229, 2.238, 2.248, 2.257, 2.268]}, "saddle": {"plane": ["(0 0 1)", "(0 0 1)", null, "(1 0 0)", "(1 0 0)"], "mean_distance_from_Ga_to_its_2_nearest_Co_Å": [2.374, 2.373, 2.374, 2.38, 2.387], "mean_distance_from_an_empty_site_of_Co_to_its_neighbours_less_any_that_has_left_its_site_Å": [2.312, 2.32, 2.328, 2.337, 2.345]}, "barrier_eV": [3.215, 3.196, 3.17, 3.078, 3.005]}, "uniaxial_stress_along_[1 0 0]_unless_another_is_named": {"strain_%": [-1.0, 0.0, 1.0], "stress_GPa": [-1.47, 0.0, 1.36], "volume_change_per_unit_strain": 0.24, "lowest_form": {"direction": ["[0 0 1]", null, "[1 0 0]"], "mean_distance_from_Ga_to_its_2_nearest_Co_Å": [2.38, 2.384, 2.386], "mean_distance_from_an_empty_site_of_Co_to_its_neighbours_less_any_that_has_left_its_site_Å": [2.244, 2.248, 2.251]}, "saddle": {"direction": ["[1 0 0]", null, "[0 0 1]"], "mean_distance_from_Ga_to_its_2_nearest_Co_Å": [2.371, 2.374, 2.38], "mean_distance_from_an_empty_site_of_Co_to_its_neighbours_less_any_that_has_left_its_site_Å": [2.324, 2.328, 2.332]}, "barrier_eV": [3.169, 3.17, 3.127]}}, "run_times": ["PBEsol relaxation and search for lower states of the perfect supercell, in the DFT code (96 atoms): 67 s on 16 vCPUs (AMD EPYC).", "PBEsol relaxation and search for lower states, in the DFT code (95 atoms): 635 s on 16 vCPUs (AMD EPYC).", "PBEsol relaxations and searches for lower states under strain of the perfect supercell, in the DFT code, 6 runs (96 atoms): 113 to 405 s each on 16 vCPUs (AMD EPYC).", "PBEsol relaxations and searches for lower states under strain, in the DFT code (95 atoms): 1,065 s on 16 vCPUs (Intel Xeon).", "PBEsol relaxations and searches for lower states under strain, in the DFT code, in which at least one calculation stopped for want of memory, 2 runs (95 atoms): 234 to 937 s each on 16 vCPUs (AMD EPYC, Intel Xeon).", "PBEsol relaxations and searches for lower states under strain, in the DFT code, 2 runs (95 atoms): 691 to 1,399 s each on 32 vCPUs (Intel Xeon).", "PBEsol saddle search, in the DFT code (95 atoms): 216 s on 16 vCPUs (AMD EPYC).", "PBEsol saddle search and search for lower states, in the DFT code, in which at least one calculation stopped for want of memory (95 atoms): 483 s on 16 vCPUs (Intel Xeon).", "PBEsol saddle search and search for lower states, in the DFT code (95 atoms): 577 s on 32 vCPUs (Intel Xeon).", "PBEsol saddle searches and searches for lower states under strain, in the DFT code, in which at least one calculation stopped for want of memory, 3 runs (95 atoms): 450 to 742 s each on 16 vCPUs (AMD EPYC, Intel Xeon).", "PBEsol saddle searches and searches for lower states under strain, in the DFT code, 3 runs (95 atoms): 480 to 1,484 s each on 32 vCPUs (AMD EPYC, Intel Xeon).", "r²SCAN relaxation and search for lower states of the perfect supercell, in the DFT code (96 atoms): 124 s on 16 vCPUs (AMD EPYC).", "r²SCAN relaxation and search for lower states, in the DFT code, in which at least one calculation stopped for want of memory (95 atoms): 331 s on 16 vCPUs (AMD EPYC).", "r²SCAN relaxation and search for lower states, in the DFT code (95 atoms): 415 s on 32 vCPUs (AMD EPYC).", "r²SCAN saddle search and search for lower states, in the DFT code, in which at least one calculation stopped for want of memory (95 atoms): 515 s on 16 vCPUs (AMD EPYC).", "r²SCAN saddle search and search for lower states, in the DFT code, in which at least one calculation stopped for want of memory (95 atoms): 5,866 s on 32 vCPUs (Intel Xeon).", "r²SCAN saddle search and search for lower states, in the DFT code (95 atoms): 4,933 s on 32 vCPUs (Intel Xeon).", "RPBE relaxation and search for lower states of the perfect supercell, in the DFT code (96 atoms): 47 s on 16 vCPUs (AMD EPYC).", "RPBE relaxation and search for lower states, in the DFT code (95 atoms): 608 s on 16 vCPUs (Intel Xeon).", "RPBE saddle search and search for lower states, in the DFT code, in which at least one calculation stopped for want of memory (95 atoms): 607 s on 16 vCPUs (AMD EPYC).", "RPBE saddle search and search for lower states, in the DFT code (95 atoms): 499 s on 32 vCPUs (AMD EPYC)."]}